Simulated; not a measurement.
{"subject": "Segregation of Zn in place of Al to the Σ5 (310)[001] symmetric tilt boundary of CuAl2 (θ phase)", "series": ["Guests in place of Al at the Σ5 (310)[001] symmetric tilt boundary of CuAl2 (θ phase), in which the guest changes", "Zn in place of Al at the grain boundaries of CuAl2 (θ phase), in which the boundary changes"], "method": "Plane-wave PAW r²SCAN, at a cutoff of 450 eV, with no spin–orbit coupling, zero-point energy or entropy. The periodic cell has 168 sites and one guest for every 0.91 nm² of the boundary, 9.6 Å from its images. Its size is fixed, and its second boundary, whose atoms are held, is 13.4 Å away. The learned potential PET-MAD proposed forms at the boundary from 66 starts. r²SCAN relaxed 11 of those forms, mostly the likeliest to be lowest. The perfect crystal, in a cell of 96 sites, was searched likewise. Throughout, the perfect crystal included, the guest replaces one Al atom. It may prefer another sort of site, which isn't compared here. A guest beside a vacancy wasn't tried, and a large one may lie lower there. Relaxations ran to 0.015 eV/Å, looser than the program's default, on 4 k-points with a Gaussian smearing of 0.25 eV. Each energy is a single point on 23 k-points, at a smearing of 0.15 eV, with a search for lower electronic states, extrapolated to no smearing. In those the program solves a few k-points and interpolates to the rest, which isn't its default, and the search's trials take a coarser mesh. The other cells' meshes are about as dense. The other methods are such single points on r²SCAN's lowest structures, scaled to their own volume of CuAl2: PBEsol (360 eV, lengths × 1.0011) and RPBE (360 eV, lengths × 1.0199). Neighbours are an element's atoms up to 1.25 times as far as its nearest. A segregation energy is a form's energy less that of the guest's lowest form in the perfect crystal, so a negative one means that the boundary binds it. Whether the guest would dissolve or precipitate isn't tested.", "known_errors": "In our tests on 6 cases in conducting compounds, twice the area moved the lowest segregation energy by 0.03 eV on average (3% of the mean size, and at most 0.05 eV), and the change in the work of separation by 0.02 eV on average (2% of the mean size, and at most 0.03 eV). Harder searches on other potentials found a form over 0.05 eV lower, in the bulk or at the boundary, in 1 of 20 random cases, and on the faces in 1 of 20. The wider cells were of NiAl, RuAl and TiN, the searches were in those, ZrN and TaN, and neither had a silicide or an antisite.", "lab_check": "Too few measurements could be compared to pass or fail our segregation energies in conducting compounds. Against the only one, a loosely measured free energy in NiAl, r²SCAN bound the guest too strongly, by 438% of the measured size.", "clean_boundary": {"method": "r²SCAN", "crystal": "θ phase", "sigma": 5, "disorientation_deg": 36.87, "energy_J_m2": 0.273, "excess_volume_A": 0.07, "work_of_separation_J_m2": 2.49, "roomiest_hole_radius_A": 1.96, "roomiest_hole_radius_in_the_bulk_A": 1.85, "repeat_in_coincidence_cells": 1, "found_by": "A search of 829 trials on interatomic potentials, ranked by the learned PET-MAD, varied the grains' slide, the boundary's number of atoms and its repeat, at the crystal's composition. r²SCAN relaxed the lowest candidates, and this is the lowest of those that ended soundly, or the simplest that ties with it."}, "in_the_perfect_crystal": [{"form": "in place of Al", "r²SCAN": {"site_without_the_guest": {"neighbours": "4 Cu at a mean 2.56 Å and 11 Al at a mean 3.04 Å", "Voronoi_volume_A3": 15.6}, "guest_to_neighbours_A": {"Cu": [2.56, 2.56, 2.57, 2.57], "Al": [2.7, 2.81, 2.82, 3.07, 3.07, 3.08, 3.08, 3.16, 3.16, 3.21, 3.21]}, "guest_Voronoi_volume_A3": 15.5, "largest_move_of_the_host_A": 0.03, "guest_Bader_charge_e": -0.07}}], "at_the_boundary": [{"form": "in place of Al, on the plane (the tightest site)", "such_places_per_nm2": 2.2, "r²SCAN": {"site_without_the_guest": {"neighbours": "4 Cu at a mean 2.38 Å and 9 Al at a mean 2.93 Å", "Voronoi_volume_A3": 13.7}, "guest_to_neighbours_A": {"Cu": [2.37, 2.37, 2.37, 2.37], "Al": [2.64, 2.64, 2.88, 2.88, 2.92, 2.92, 2.98, 2.99]}, "guest_Voronoi_volume_A3": 13.4, "largest_move_of_the_host_A": 0.22, "guest_Bader_charge_e": -0.31, "segregation_energy_eV": -0.23}}, {"form": "in place of Al, on the plane (the roomiest site)", "such_places_per_nm2": 2.2, "r²SCAN": {"site_without_the_guest": {"neighbours": "7 Al at a mean 2.88 Å and 4 Cu at a mean 2.83 Å", "Voronoi_volume_A3": 17.2}, "guest_to_neighbours_A": {"Al": [2.61, 2.61, 2.8, 2.8, 3.01, 3.03, 3.04], "Cu": [2.87, 2.87, 2.9, 2.9]}, "guest_Voronoi_volume_A3": 17.1, "largest_move_of_the_host_A": 0.12, "guest_Bader_charge_e": -0.24, "segregation_energy_eV": -0.19}}, {"form": "in place of Al, on the plane", "such_places_per_nm2": 2.2, "r²SCAN": {"site_without_the_guest": {"neighbours": "2 Cu at a mean 2.54 Å and 11 Al at a mean 2.90 Å", "Voronoi_volume_A3": 15.5}, "guest_to_neighbours_A": {"Cu": [2.56, 2.56], "Al": [2.59, 2.59, 2.87, 2.87, 2.87, 2.87, 2.92, 2.92, 3.03, 3.03, 3.23]}, "guest_Voronoi_volume_A3": 15.2, "largest_move_of_the_host_A": 0.14, "guest_Bader_charge_e": -0.66, "segregation_energy_eV": -0.15}}, {"form": "in place of Al, 2.3 Å from the plane", "such_places_per_nm2": 4.39, "r²SCAN": {"site_without_the_guest": {"neighbours": "4 Cu at a mean 2.53 Å and 9 Al at a mean 2.99 Å", "Voronoi_volume_A3": 15.4}, "guest_to_neighbours_A": {"Cu": [2.52, 2.53, 2.55, 2.55], "Al": [2.62, 2.74, 2.79, 2.8, 3.08, 3.11, 3.14, 3.14, 3.28]}, "guest_Voronoi_volume_A3": 15.3, "largest_move_of_the_host_A": 0.17, "guest_Bader_charge_e": -0.12, "segregation_energy_eV": -0.08}}, {"form": "in place of Al, 1.5 Å from the plane", "such_places_per_nm2": 4.39, "r²SCAN": {"site_without_the_guest": {"neighbours": "4 Cu at a mean 2.59 Å and 11 Al at a mean 3.04 Å", "Voronoi_volume_A3": 15.9}, "guest_to_neighbours_A": {"Cu": [2.6, 2.6, 2.62, 2.62], "Al": [2.84, 2.84, 2.85, 2.85, 2.89, 3.02, 3.14, 3.14, 3.23, 3.23, 3.29]}, "guest_Voronoi_volume_A3": 15.9, "largest_move_of_the_host_A": 0.06, "guest_Bader_charge_e": -0.03, "segregation_energy_eV": -0.07}}, {"form": "in place of Al, 2.2 Å from the plane", "such_places_per_nm2": 4.39, "r²SCAN": {"site_without_the_guest": {"neighbours": "4 Cu at a mean 2.56 Å and 10 Al at a mean 3.02 Å", "Voronoi_volume_A3": 15.7}, "guest_to_neighbours_A": {"Cu": [2.57, 2.57, 2.58, 2.58], "Al": [2.69, 2.85, 2.85, 2.9, 3.08, 3.08, 3.08, 3.08, 3.24, 3.25]}, "guest_Voronoi_volume_A3": 15.6, "largest_move_of_the_host_A": 0.09, "guest_Bader_charge_e": -0.07, "segregation_energy_eV": -0.06}}], "lowest_form": {"segregation_energy_eV": {"r²SCAN": -0.23, "PBEsol": -0.24, "RPBE": -0.17}, "agreement": "The methods agree on the sign. In r²SCAN, PBEsol and RPBE the boundary binds the guest. They span 0.07 eV, or 29% of the largest."}, "cohesion": {"method": "The cell is parted at a cut whose work is within 3% of the least that was found for the clean boundary, by 13 Å of vacuum, with a dipole correction, and relaxed. The change in the work of separation is the guest's energy on the faces less that in its lowest form at the boundary (Rice and Wang's measure), so a positive one strengthens it and a negative one embrittles it. This is ideal brittle parting, with no plasticity, and it matters only as far as the guest gathers there. r²SCAN relaxed 6 of the potential's forms on the faces.", "lab_check": "Too few measurements could be compared to pass or fail our changes to cohesion in conducting compounds. r²SCAN had the right sign for 0 of 2 guests that mechanical tests find to strengthen NiAl's boundaries, or for 2 of 2 with the guest left where the cut finds it. No other compound was checked.", "with_the_guest_in_its_lowest_form_on_or_just_under_either_face": {"form": "in place of Al, in the outermost plane of a face that ends in Al and Cu", "r²SCAN": {"site_without_the_guest": {"neighbours": "2 Cu at a mean 2.58 Å and 4 Al at a mean 2.70 Å"}, "guest_to_neighbours_A": {"Al": [2.54, 2.54, 2.61, 2.78], "Cu": [2.57, 2.57]}, "largest_move_of_the_host_A": 0.09, "guest_Bader_charge_e": -0.64, "change_in_work_function_eV": 0.02, "segregation_energy_eV": -0.37}, "change_in_work_of_separation_eV_per_guest": {"r²SCAN": -0.13, "PBEsol": -0.11, "RPBE": -0.24}, "at_this_coverage": {"r²SCAN": {"J_m2": -0.02, "percent_of_the_clean_work": -0.9}}, "agreement": "The methods agree on the sign. In r²SCAN, PBEsol and RPBE it lowers the work of separation of the boundary. They span 0.13 eV, or 54% of the largest."}, "with_the_guest_left_where_that_cut_finds_it": "the same form"}, "structure": {"about": "The lowest form at the boundary, relaxed in r²SCAN, in Å, from the guest outwards. The boundary is normal to z.", "cell": [[9.599, 0.0, 0.0], [-2.4, 9.489, 0.0], [0.0, 0.0, 26.702]], "atoms": "Zn 0.00 0.00 0.00; Cu 1.23 0.21 2.01; Cu -1.23 0.21 -2.01; Cu -1.23 0.21 2.01; Cu 1.23 0.21 -2.01; Al 2.24 -1.39 0.00; Al -2.24 -1.39 0.01; Al -2.42 1.56 0.00; Al 2.42 1.57 0.00; Al 0.01 2.41 1.65; Al 0.01 2.41 -1.65; Al 0.00 -1.99 2.23; Al 0.00 -1.99 -2.23; Al 0.00 -3.40 0.00; Cu -1.20 3.88 0.00; Cu -3.58 0.20 -1.96; Cu -3.58 0.20 1.96; Cu 3.58 0.20 1.96; Cu 3.58 0.20 -1.96; Cu 1.20 3.91 0.00; Al 0.00 0.46 4.22; Al 0.01 0.46 -4.22; Al -2.39 -1.35 -3.61; Al 2.40 -1.35 3.61; Al -2.40 -1.35 3.61; Al 2.40 -1.35 -3.61; Al -2.40 1.83 -3.51; Al -2.40 1.83 3.51; Al 2.41 1.83 3.51; Al 2.41 1.84 -3.51; Al -2.38 -3.84 -1.51; Al -2.38 -3.84 1.51; Al 2.39 -3.83 -1.51; Al 2.39 -3.84 1.51; Al 4.80 -0.49 0.00; Cu -3.60 3.87 0.00; Cu 3.60 3.90 0.00; Al -2.40 4.22 -2.25; Al -2.40 4.22 2.25; Al 2.40 4.23 2.24; Al 2.40 4.23 -2.24; Cu 1.20 -3.61 3.78; Cu -1.19 -3.61 -3.79; Cu -1.20 -3.61 3.79; Cu 1.21 -3.61 -3.79; Al 0.00 3.65 -4.09; Al 0.01 3.65 4.09; Al -4.80 2.39 -1.64; Al -4.80 2.39 1.64; Al 4.80 -2.01 2.30; Al 4.81 -2.01 -2.30; Al 0.02 -1.98 5.38; Al 0.02 -1.98 -5.38; Al 4.81 -3.35 0.00; Cu -1.19 2.13 5.73; Cu 1.21 2.12 5.73; Cu -1.19 2.12 -5.74; Cu 1.21 2.12 -5.73; Cu -3.59 -3.61 3.79; Cu -3.58 -3.61 -3.79; Cu 3.60 -3.61 3.79; Cu 3.60 -3.61 -3.79; Al -4.79 0.45 -4.20; Al -4.80 0.45 4.20; Al -2.38 -0.12 5.99; Al -2.38 -0.13 -6.00; Al 2.42 -0.12 5.99; Al 2.42 -0.13 -6.00; Cu -3.59 2.12 5.73; Cu -3.59 2.12 -5.73; Cu 3.61 2.12 5.73; Cu 3.61 2.12 -5.73; Al -4.79 3.64 4.07; Al -4.79 3.64 -4.07; Al -2.38 -3.34 6.05; Al -2.38 -3.34 -6.05; Al 2.41 -3.33 6.05; Al 2.42 -3.33 -6.05; Al 0.02 0.54 7.34; Al 0.02 0.54 -7.35; Al -2.39 4.36 -5.46; Al -2.40 4.36 5.46; Al 2.41 4.36 5.46; Al 2.41 4.36 -5.46; Al 4.82 -1.98 5.38; Al 4.82 -1.98 -5.38; Cu -1.18 -1.70 7.61; Cu -1.17 -1.70 -7.62; Cu 1.23 -1.70 7.61; Cu 1.23 -1.70 -7.62; Al 0.02 3.76 7.30; Al 0.02 3.76 -7.30; Cu -3.57 -1.70 7.61; Cu -3.57 -1.70 -7.62; Cu 3.62 -1.70 7.61; Cu 3.62 -1.70 -7.61; Al -2.38 2.40 7.97; Al -2.38 2.40 -7.97; Al 2.42 2.40 7.97; Al 2.42 2.40 -7.97; Al -4.78 0.55 7.34; Al -4.78 0.55 -7.35; Al 0.03 -3.94 7.88; Al 0.03 -3.94 -7.89; Al -2.37 -0.03 9.13; Al -2.37 -0.03 -9.14; Al 2.43 -0.03 9.13; Al 2.43 -0.03 -9.14; Al -4.78 3.75 7.29; Al -4.78 3.75 -7.30; Al 0.03 1.77 9.73; Al 0.03 1.77 -9.73; Al 0.03 -1.41 9.83; Al 0.03 -1.42 -9.83; Al 4.83 -3.94 7.88; Al 4.83 -3.94 -7.89; Al -2.37 -3.22 9.27; Al -2.37 -3.22 -9.27; Al 2.43 -3.22 9.27; Al 2.43 -3.22 -9.27; Cu -1.16 4.03 9.56; Cu -1.16 4.03 -9.56; Cu 1.23 4.03 9.56; Cu 1.23 4.03 -9.56; Cu -3.57 4.03 9.56; Cu -3.57 4.03 -9.56; Al -4.77 1.77 9.73; Al -4.77 1.77 -9.73; Cu 3.64 4.03 9.56; Cu 3.63 4.03 -9.56; Al 4.83 -1.41 9.83; Al 4.83 -1.42 -9.83; Cu -1.14 0.21 11.36; Cu -1.14 0.21 -11.37; Cu 1.21 0.21 11.36; Cu 1.21 0.21 -11.37; Al -2.37 2.42 11.07; Al -2.37 2.42 -11.08; Al 2.43 2.42 11.07; Al 2.43 2.42 -11.08; Al 0.04 -3.80 11.10; Al 0.03 -3.80 -11.11; Cu -3.59 0.21 11.36; Cu -3.59 0.21 -11.37; Cu 3.66 0.21 11.36; Cu 3.66 0.21 -11.37; Al -2.37 -1.98 11.71; Al -2.37 -1.98 -11.71; Al 2.43 -1.98 11.71; Al 2.43 -1.98 -11.71; Al 0.03 4.27 11.83; Al 0.03 4.27 -11.84; Al 4.84 -3.80 11.10; Al 4.83 -3.80 -11.11; Al 0.03 -1.14 13.35; Al -4.77 4.27 11.83; Al -4.77 4.27 -11.84; Al 0.03 1.85 13.35; Al -2.37 0.70 13.35; Al 2.43 0.70 13.35; Cu -1.16 -3.47 13.35; Cu 1.23 -3.47 13.35; Al -2.37 3.77 13.35; Al 2.43 3.77 13.35; Al 4.83 -1.14 13.35; Cu -3.57 -3.47 13.35; Cu 3.64 -3.47 13.35; Al -4.77 1.85 13.35"}, "run_times": ["relaxations with the learned potential PET-MAD, which propose the guest's sites, 3 runs (96 to 168 atoms): 36 to 263 s each on 16 vCPUs (AMD EPYC).", "r²SCAN relaxation, 23 runs (96 to 168 atoms): 74 to 494 s each on 8 vCPUs (AMD EPYC, AMD EPYC 9755, Intel Xeon).", "r²SCAN single point, with a search for lower electronic states, in the DFT code, 2 runs (96 atoms): 360 to 375 s each on 8 vCPUs (AMD EPYC).", "PBEsol stresses of the perfect crystal, for its lattice, in the DFT code (6 atoms): 51 s on 16 vCPUs (AMD EPYC).", "PBEsol single point, with a search for lower electronic states, in the DFT code, 2 runs (96 atoms): 139 to 158 s each on 8 vCPUs (AMD EPYC, Intel Xeon).", "RPBE stresses of the perfect crystal, for its lattice, in the DFT code (6 atoms): 49 s on 16 vCPUs (AMD EPYC).", "RPBE single point, with a search for lower electronic states, in the DFT code, 2 runs (96 atoms): 138 to 272 s each on 8 vCPUs (AMD EPYC, Intel Xeon).", "r²SCAN single point, with a search for lower electronic states, in the DFT code, 8 runs (168 atoms): 610 to 1,262 s each on 16 vCPUs (AMD EPYC, AMD EPYC 9755, Intel Xeon, Intel Xeon 6975P-C).", "PBEsol single point, with a search for lower electronic states, in the DFT code, 4 runs (168 atoms): 178 to 584 s each on 16 vCPUs (AMD EPYC, AMD EPYC 9R45).", "RPBE single point, with a search for lower electronic states, in the DFT code, 4 runs (168 atoms): 336 to 587 s each on 16 vCPUs (AMD EPYC, Intel Xeon, Intel Xeon 6975P-C).", "r²SCAN single point, with a search for lower electronic states, in the DFT code, 2 runs (168 atoms): 41 to 42 s each on one H100."]}